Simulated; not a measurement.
{"formula": "K2LiGeCl5", "space_group": "Cmc2_1", "property": "spin–orbit splittings at the band edges", "method": {"name": "r²SCAN with spin–orbit coupling", "program": "dft", "known_error": "In our tests on 11 semiconductors with no atom heavier than tellurium, r²SCAN's split-off energies were typically 5% under the measured ones (in Carrier and Wei, arXiv:cond-mat/0403409), while its gaps are usually too narrow, and its spin splittings have had only one test against measurement (Sakano et al., arXiv:1205.3005)."}, "notes": ["The bands, and so the gap, were made self-consistent with spin–orbit coupling, with no atom moved.", "Coordinates of k are in the reciprocal axes of the conventional cell.", "The remaining notes are on the crystal's structure and ground state.", "The gap of a halide in r²SCAN+rVV10 is typically 25 to 35% too narrow, by our tests."], "values": {"r²SCAN_gap_without_the_coupling_eV": 3.22, "r²SCAN_gap_with_the_coupling_eV": 3.21, "valence_top_at": "near k = (0.49, 0.12, 0)", "conduction_bottom_at": "near k = (0.5, 0, 0)", "valence_spin_splitting_meV": 1, "conduction_spin_splitting_meV": 3}, "structure": {"cell": {"a": 4.21, "b": 17.401, "c": 12.825}, "sites": [["K", "4a", 0, 0.1008, 0], ["K", "4a", 0, 0.15, 0.3554], ["Li", "4a", 0, 0.2286, 0.6061], ["Ge", "4a", 0, 0.4554, 0.2236], ["Cl", "4a", 0, 0.0824, 0.6143], ["Cl", "4a", 0, 0.2748, 0.0074], ["Cl", "4a", 0, 0.3355, 0.3028], ["Cl", "4a", 0, 0.3553, 0.6725], ["Cl", "4a", 0, 0.4859, 0.9045]], "relaxed_in": "r²SCAN+rVV10", "starting_structure": "a calculated one from the Alexandria database"}, "ground_state": {"method": "r²SCAN+rVV10", "program": "dft", "energy_above_hull_meV_per_atom": 77, "magnetic_order": "none"}, "notes_on_the_results": {"notes": ["Without the coupling, neither edge is a threefold level that lies clear of the other bands, so no split-off energy is given.", "Spins at the valence edge: the band's two branches lie within 1 meV of each other. The edge lies 0.137 Å⁻¹ from the zone-boundary point k = (0.5, 0.5, 0), where time reversal makes them meet, and 1.4 meV higher than the band there. That is more than the splitting, so the edge has been moved by something else, and no linear coefficient describes it.", "Spins at the conduction edge: the band's two branches lie 2.7 meV apart. The edge lies 0.181 Å⁻¹ from the zone-boundary point k = (0.5, 0.5, 0), where time reversal makes them meet, and 2.2 meV lower than the band there. Near that point they part by 2αk, with α of 0.05 eV Å roughly along [1 0 0] and next to nothing across it. But the edge lies in a direction in which they part far less, so it has been moved by something else, and no linear coefficient describes it."]}, "run_times": {"this_property": ["r²SCAN single point, 2 runs (18 atoms): 17 s (24 k-points) and 35 s (96 k-points) on 4 vCPUs (Intel Xeon).", "r²SCAN single point with band energies, 2 runs (18 atoms, 24 k-points): 12 s (bands at 48 k-points) and 41 s (bands at 25 k-points) on 16 vCPUs (Intel Xeon).", "r²SCAN+SOC single point with band energies (18 atoms, 24 k-points, with a search for the band edges over many further k-points): 99 s on 16 vCPUs (Intel Xeon).", "Together these used 44 vCPU-minutes."]}}